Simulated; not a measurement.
{"formula": "Sr3BO5", "space_group": "I4/mcm", "property": "plasma frequency and Fermi velocity", "method": {"name": "r²SCAN", "program": "The DFT code and BoltzTraP2 26.3.1", "known_error": "In our tests on 28 metals, its plasma frequencies missed the measured ones by 13% in the median and were mostly too high, most of all in the magnets Fe and FeSn, at 1.7 and 2.6 times the measured."}, "notes": ["BoltzTraP2 interpolated the bands from 550 irreducible k-points. The sums over the Fermi surface are at 300 K, without spin–orbit coupling. The plasma frequency is Drude's, unscreened. All electrons are taken to have one mean free path λ, which isn't calculated. Correlations that make electrons heavier are left out.", "These are the figures of the magnetic order that is given, and can change much with that order.", "The remaining notes are on the crystal's structure and ground state.", "r²SCAN can give a metal moments that are too large, or that the real one lacks, and can choose the wrong order."], "caution": "The crystal's structure or ground state is in some doubt; see the notes after the results.", "structure": {"cell": {"a": 6.781, "c": 10.299}, "sites": [["Sr", "4a", 0, 0, 0.25], ["Sr", "8h", 0.1806, 0.6806, 0], ["B", "4b", 0, 0.5, 0.25], ["O", "4c", 0, 0, 0], ["O", "16l", 0.1223, 0.6223, 0.3378]], "relaxed_in": "r²SCAN", "starting_structure": "a calculated one from the Alexandria database"}, "values": {"plasma_frequency_eV": 1.37, "rms_fermi_velocity_1e5_m_per_s": 1.45, "resistivity_times_mean_free_path_1e-16_ohm_m2": 42.2, "lowest_plasma_frequency_eV": 0.98, "highest_plasma_frequency_eV": 1.52, "resistivity_times_mean_free_path_along_best_axis_1e-16_ohm_m2": 36.1, "resistivity_times_mean_free_path_along_worst_axis_1e-16_ohm_m2": 63.9, "spin_polarisation_of_current_percent": -100}, "ground_state": {"method": "r²SCAN", "program": "dft", "energy_above_hull_meV_per_atom": 97, "magnetic_order": "ferromagnetic", "kind_of_order_is_decided_in_this_method": false}, "notes_on_the_results": {"notes": ["The plasma frequency is 1.52 eV in the ab plane and 0.98 along c, with a root mean square of 1.37.", "The resistivity times λ is 36.1 × 10⁻¹⁶ Ω m² in the ab plane and 63.9 along c, with a harmonic mean of 42.2.", "The mean plasma frequency is 0.03 eV for the majority spin and 1.36 eV for the minority spin, which add in squares. In these sums the two spins have 0.00 and 0.45 states per eV and atom. With one relaxation time, the current's spin polarisation is 100%, in favour of the minority spin.", "The remaining notes are on the crystal's structure and ground state.", "The magnetic order is undecided, since the lowest states are too close to rank with confidence.", "The crystal's carriers and moments are those of holes in its anions' p bands. A functional without exact exchange spreads such holes too far, and so can a hybrid on the same symmetric structure. A real crystal would probably trap them, on single anions or in bonds between two, and not be a magnetic metal."]}, "run_times": {"this_property": ["r²SCAN single point with band energies, 7 runs (18 atoms, 432 k-points, spin-polarised): from 12 s (bands at 40 k-points) to 70 s (bands at 320 k-points) on 16 vCPUs, summing to 4.0 min.", "BoltzTraP2, band interpolation and Boltzmann transport, 4 runs (18 atoms, 11 bands): from 4 s (40 irreducible k-points) to 6 s (550 irreducible k-points) on 4 vCPUs (Intel Xeon), summing to 20 s.", "Together these used 66 vCPU-minutes."]}}